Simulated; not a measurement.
{"formula": "YHfCo2Zn", "space_group": "Imm2", "property": "Bader charges", "method": {"name": "r²SCAN, with Bader's analysis of the density", "program": "our DFT code", "known_error": "In our tests on over 100 crystals, our DFT code's and VASP's mean charges of an element differed by 0.01 e in the median, and by about 0.3 e at most, in perchlorates, where our DFT code's match a calculation with all the electrons."}, "notes": ["A Bader charge is not an oxidation state: in a salt it's usually smaller, and in an alloy it also counts how the atoms share the space.", "Our own script averages the atoms' charges, and gives any maximum of the density on a bond between two like atoms of a non-metal or metalloid to those atoms.", "Electrons between the atoms, as in an electride, count as an atom's unless the density has a maximum there.", "The values leave out spin–orbit coupling.", "The remaining notes are on the crystal's structure and ground state.", "r²SCAN puts the magnetic metals Cr, Fe and Co too low in energy beside many of their compounds, so one that has been made can seem unstable, most of all where that element is among its competing phases.", "r²SCAN can give a metal moments that are too large, or that the real one lacks, and can choose the wrong order."], "structure": {"cell": {"a": 4.126, "b": 5.275, "c": 7.694}, "sites": [["Y", "2a", 0, 0, 0], ["Hf", "2a", 0, 0, 0.42], ["Co", "4d", 0, 0.2873, 0.7109], ["Zn", "2b", 0, 0.5, 0.2036]], "relaxed_in": "r²SCAN", "starting_structure": "a calculated one from the Open Quantum Materials Database"}, "values": {"mean_charges_e": {"Y": 1.51, "Hf": 1.29, "Co": -1.16, "Zn": -0.49}, "mean_basin_volumes_Å3": {"Y": 14.6, "Hf": 16.5, "Co": 17.9, "Zn": 16.9}}, "ground_state": {"method": "r²SCAN", "program": "our DFT code", "energy_above_hull_meV_per_atom": 158, "magnetic_order": "antiferromagnetic"}, "run_times": {"this_property": ["Our DFT code, r²SCAN single point with Bader charges (10 atoms, 576 k-points, spin-polarised): 38 s on 16 vCPUs (AMD EPYC)."]}}